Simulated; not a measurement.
{"formula": "Tl2Ru2O7", "space_group": "Fd-3m", "property": "Bader charges", "method": {"name": "r²SCAN, with Bader's analysis of the density", "program": "our DFT code", "known_error": "In our tests on over 100 crystals, our DFT code's and VASP's mean charges of an element differed by 0.01 e in the median, and by about 0.3 e at most, in perchlorates, where our DFT code's match a calculation with all the electrons."}, "notes": ["A Bader charge is not an oxidation state: in a salt it's usually smaller, and in an alloy it also counts how the atoms share the space.", "Our own script averages the atoms' charges, and gives any maximum of the density on a bond between two like atoms of a non-metal or metalloid to those atoms.", "The values leave out spin–orbit coupling.", "The remaining notes are on the crystal's structure and ground state.", "The magnetic orders were compared without spin–orbit coupling, which is strong on Ru, and can change which is lowest.", "r²SCAN can choose the wrong magnetic order, or give one to a crystal that really has none."], "caution": "The crystal's structure or ground state is in some doubt; see the notes after the results.", "structure": {"origin_choice": 2, "cell": {"a": 10.217}, "sites": [["Tl", "16c", 0, 0, 0], ["Ru", "16d", 0.5, 0.5, 0.5], ["O", "8a", 0.125, 0.125, 0.125], ["O", "48f", 0.4244, 0.125, 0.125]], "relaxed_in": "r²SCAN", "starting_structure": "a calculated one from the Materials Project"}, "values": {"mean_charges_e": {"Tl": 1.53, "Ru": 2.0, "O": -1.01}, "mean_basin_volumes_Å3": {"Tl": 16.3, "Ru": 10.4, "O": 11.4}}, "ground_state": {"method": "r²SCAN", "program": "our DFT code", "energy_above_hull_meV_per_atom": 0, "magnetic_order": "antiferromagnetic", "kind_of_order_is_decided_in_this_method": false}, "notes_on_the_results": {"notes": ["The remaining notes are on the crystal's structure and ground state.", "The magnetic order is undecided, since the states that were compared may fill their orbitals differently.", "In its magnetic order, a distortion shifts atoms by up to 0.03 Å, which is averaged out in the structure that is given.", "Without a U, the gap in r²SCAN of a compound with moments on an open d shell can be several times too narrow."]}, "run_times": {"this_property": ["Our DFT code, r²SCAN single point with Bader charges (22 atoms, 5×5×5 k-mesh, spin-polarised): 26 s on 16 vCPUs (AMD EPYC)."]}}